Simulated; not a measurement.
{"formula": "TmAlB4", "space_group": "Pbam", "property": "vacancy", "of": {"defect": "Tm vacancy", "charge": 0}, "method": {"name": "r²SCAN supercell, relaxed in a fixed cell", "program": "our DFT code", "known_error": "In 25 pure metals the vacancy's energy was 0.3 eV from the measured one on average and up to 1.1 eV off; no alloy or metallic compound was checked, and of magnetic compounds only two oxides, whose O vacancies were 0.3 and 0.9 eV too high."}, "notes": ["It is in a supercell of 96 atoms that repeats every 9.2 Å.", "Its cell was run without spin, so no moment was looked for.", "The 4f electrons of Tm are held in the core, so their moments are left out, and their number can't change beside a vacancy.", "In the compound the chemical potential of Tm is at most its element's, and wherever it is lower, the vacancy costs less by as much.", "The remaining notes are on the crystal's structure and ground state.", "Tm is calculated as trivalent, with its 4f electrons held in the core, so their moment and levels are left out. Its PAW file is pslibrary's, regenerated with an added f projector that was set by agreement with VASP."], "values": {"formation_energy_with_its_atom_put_in_its_element_eV": 4.02, "the_same_with_no_atom_moved_eV": 4.27, "element_as": "hcp Tm (space group P6_3/mmc; taken without spin, though weak 5d moments would lower that metal by about 25 meV per atom in r²SCAN with 4f frozen)", "change_of_net_moment_without_4f_moments_muB": null}, "structure": {"cell": {"a": 5.906, "b": 11.448, "c": 3.515}, "sites": [["Tm", "4g", 0.1294, 0.1502, 0], ["Al", "4g", 0.1378, 0.4102, 0], ["B", "4h", 0.0262, 0.693, 0.5], ["B", "4h", 0.1142, 0.5473, 0.5], ["B", "4h", 0.133, 0.9693, 0.5], ["B", "4h", 0.2095, 0.8126, 0.5]], "relaxed_in": "r²SCAN", "starting_structure": "a calculated one from the Materials Project"}, "ground_state": {"method": "r²SCAN", "program": "our DFT code", "energy_above_hull_meV_per_atom": 0, "magnetic_order_without_4f_moments": "none"}, "notes_on_the_results": {"notes": ["Relaxing moves the nearest atoms: 14 B by under 0.01 Å on average; 4 Al by 0.11 Å inwards on average.", "A learned potential (PET-OMat) gave DFT its first guess, and found no other low minimum by pushing the atoms around this vacancy."]}, "run_times": {"this_property": ["The learned potential PET-OMat, relaxations of a supercell with a vacancy (95 atoms, 1 defect position): 56 s on 16 vCPUs (AMD EPYC).", "Our DFT code, r²SCAN relaxation in a fixed cell, 2 runs (16 k-points, 4 steps): 35 s (95 atoms) and 61 s (96 atoms) on 16 vCPUs (Intel Xeon).", "Our DFT code, r²SCAN single point, 3 runs: from 36 s (24 atoms, 600 k-points) to 2.5 min (95 atoms, 150 k-points) on 16 vCPUs (Intel Xeon), summing to 3.8 min.", "Our DFT code, r²SCAN single point (24 atoms, 64 k-points): 29 s on 4 vCPUs (Intel Xeon).", "Together these used 1.7 vCPU-hours.", "Its runs, timed or not, include those on the perfect crystal, but not any shared ones behind its element's energy."]}}